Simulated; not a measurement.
{"formula": "Cs6OBr3", "space_group": "R-3c", "property": "electric field gradients and quadrupole couplings", "method": {"name": "r²SCAN+rVV10", "program": "dft", "known_error": "In our tests on 74 crystals, none a known magnet or with a U, 83 quadrupole couplings lay typically 10% from the measured ones, but small ones can be far off, and in four salts with nearly degenerate d orbitals Fe's Mössbauer splittings were mostly 1.6 to 3 times too large."}, "notes": ["The gradients are for atoms at rest. Vzz is the tensor's principal value of largest size. A coupling is the size of eQVzz/h, for the isotope's tabulated quadrupole moment Q (Stone, IAEA, INDC(NDS)-0833, 2021).", "The gradients are those of the magnetic state, whose order, uneven filling of the orbitals or slight distortion can give a site a gradient or an asymmetry that the structure's symmetry forbids. Where it makes a site's atoms differ, the largest is given. An NQR line leaves out the hyperfine field of that order, which would split it.", "The remaining notes are on the crystal's structure and ground state.", "Without a U, r²SCAN+rVV10 can turn an insulating oxide or halide with moments into a metal."], "caution": "Some of these results are doubtful; see the notes after them.", "structure": {"cell": {"a": 13.608, "c": 16.842}, "sites": [["Cs", "36f", 0.0292, 0.183, 0.4001], ["O", "6b", 0, 0, 0], ["Br", "18e", 0.3806, 0, 0.25]], "relaxed_in": "r²SCAN+rVV10", "starting_structure": "a calculated one from the Alexandria database"}, "values": {"sites": {"Cs": {"Vzz_1e21_V_per_m2": -9.25, "asymmetry": 0.21, "isotope": "133Cs", "quadrupole_coupling_size_MHz": 0.767, "highest_NQR_line_MHz": 0.164}, "O": {"Vzz_1e21_V_per_m2": 0.07, "asymmetry": 0.0, "isotope": "17O", "quadrupole_coupling_size_MHz": 0.043, "highest_NQR_line_MHz": 0.013}, "Br": {"Vzz_1e21_V_per_m2": -0.55, "asymmetry": 0.76, "Vzz_axis": "at 56° to its shortest bond (to Cs)", "isotope": "79Br", "quadrupole_coupling_size_MHz": 4.12, "highest_NQR_line_MHz": 2.25}}}, "ground_state": {"method": "r²SCAN+rVV10", "program": "dft", "energy_above_hull_meV_per_atom": 15, "magnetic_order": "ferromagnetic", "kind_of_order_is_decided_in_this_method": false}, "notes_on_the_results": {"notes": ["By Löwdin's projections, Br's p orbital along the axis of Vzz holds 1.79 electrons, and the two across it 1.81 each on average. These counts move charge from anions to cations, so they compare only between sites with like neighbours, and to about 0.03 electron. In our tests an imbalance of under 0.2 electron followed the gradient poorly.", "At Cs and O, a coarser mesh of k-points may change the gradient by up to a quarter, or by 0.04 × 10²¹ V/m² where it is small.", "The remaining notes are on the crystal's structure and ground state.", "The magnetic order is undecided, since a rougher run with opposed spins, which are slight within the atomic spheres, ended near or below parallel spins and wasn't followed up. DFT often gives a metal weak moments that the real one lacks, so this one's may not be real."]}, "run_times": {"this_property": ["r²SCAN+rVV10 single point with electric field gradients, 2 runs (20 atoms, spin-polarised): 32 s (108 k-points) and 72 s (256 k-points) on 16 vCPUs (AMD EPYC).", "r²SCAN+rVV10 single point (20 atoms, 108 k-points, spin-polarised): 51 s on 16 vCPUs (AMD EPYC).", "Together these used 41 vCPU-minutes."]}}